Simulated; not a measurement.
{"formula": "HfV2Ga4", "space_group": "I4/mmm", "property": "plasma frequency and Fermi velocity", "method": {"name": "r²SCAN", "program": "The DFT code and BoltzTraP2 26.3.1", "known_error": "In our tests on 28 metals, its plasma frequencies missed the measured ones by 13% in the median and were mostly too high, most of all in the magnets Fe and FeSn, at 1.7 and 2.6 times the measured."}, "notes": ["BoltzTraP2 interpolated the bands from 1573 irreducible k-points. The sums over the Fermi surface are at 300 K, without spin–orbit coupling. The plasma frequency is Drude's, unscreened. All electrons are taken to have one mean free path λ, which isn't calculated. Correlations that make electrons heavier are left out.", "These are the figures of the magnetic order that is given, and can change much with that order."], "caution": "The crystal's structure or ground state is in some doubt; see the notes after the results.", "structure": {"cell": {"a": 6.421, "c": 5.206}, "sites": [["Hf", "2a", 0, 0, 0], ["V", "4d", 0, 0.5, 0.25], ["Ga", "8h", 0.3031, 0.3031, 0]], "relaxed_in": "r²SCAN", "starting_structure": "a calculated one from the Materials Project"}, "values": {"plasma_frequency_eV": 2.0, "rms_fermi_velocity_1e5_m_per_s": 3.84, "resistivity_times_mean_free_path_1e-16_ohm_m2": 48.4, "lowest_plasma_frequency_eV": 1.25, "highest_plasma_frequency_eV": 2.29, "resistivity_times_mean_free_path_along_best_axis_1e-16_ohm_m2": 37.0, "resistivity_times_mean_free_path_along_worst_axis_1e-16_ohm_m2": 126}, "ground_state": {"method": "r²SCAN", "program": "dft", "energy_above_hull_meV_per_atom": 0, "magnetic_order": "antiferromagnetic"}, "notes_on_the_results": {"notes": ["The plasma frequency is 2.29 eV in the ab plane and 1.25 along c, with a root mean square of 2.00.", "The resistivity times λ is 37.0 × 10⁻¹⁶ Ω m² in the ab plane and 126 along c, with a harmonic mean of 48.4.", "The remaining notes are on the crystal's structure and ground state.", "Only some starts reach its moments, and DFT often gives such a metal moments that the real one lacks, so this one's may not be real."]}, "run_times": {"this_property": ["r²SCAN single point with band energies, 10 runs (14 atoms, 432 k-points, spin-polarised): from 27 s (bands at 105 k-points) to 3.0 min (bands at 787 k-points) on 16 vCPUs, summing to 12 min.", "BoltzTraP2, band interpolation and Boltzmann transport, 5 runs (14 atoms, 14 bands): from 4 s (48 irreducible k-points) to 26 s (1,573 irreducible k-points) on 4 vCPUs (AMD EPYC), summing to 45 s.", "Together these used 3.3 vCPU-hours."]}}